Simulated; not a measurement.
{"formula": "CaMgRh4", "space_group": "F-43m", "property": "optical response and colour of a metal", "method": {"name": "r²SCAN", "program": "dft", "known_error": "In our tests on 21 metals, its reflectance near 633 nm missed the measured one by 4 percentage points in the median, but by 19 to 28 in copper, TiN and AuAl₂, and in an earlier test by 38 in VN."}, "notes": ["The spectrum is that of independent particles, without local fields or spin–orbit coupling. The free electrons' damping isn't calculated, but taken as 0.1 eV. The transitions between bands are smeared by 0.1 eV, and their lifetimes, which would smooth peaks and dips, are left out.", "A reflectance is a flat surface's at normal incidence, and the colour is that of its mirror reflection in daylight. They and ε are means over polarisations. The film is free-standing and has that mean ε, and the sunlight is AM1.5G. The sphere is far smaller than the wavelength, and a value for a range is a mean over photon energy.", "The lowest plasmon is taken as the first energy at which ε₁ rises through zero with an ε₂ under 2, or under 5 if that zero is sharp. The strongest peak of energy loss can lie far higher. Over 8 eV ε₁ often grazes zero, so the plasmon can be many eV wide, and another zero could have counted. Its energy hasn't been tested against measurement."], "structure": {"cell": {"a": 7.375}, "sites": [["Ca", "4a", 0, 0, 0], ["Mg", "4c", 0.25, 0.25, 0.25], ["Rh", "16e", 0.6247, 0.6247, 0.6247]], "relaxed_in": "r²SCAN", "starting_structure": "a calculated one from the Alexandria database"}, "values": {"unscreened_plasma_energy_of_free_electrons_eV": 4.93, "lowest_plasmon_eV": 9.65, "interband_onset_eV": null, "reflectance_percent": {"450 nm": 63, "550 nm": 70, "633 nm": 74, "650 nm": 76}, "permittivity_at_633_nm": {"ε1": -18, "ε2": 19}, "interband_ε2": {"0.5 eV": 67, "0.75 eV": 51, "1 eV": 56, "1.25 eV": 64, "1.5 eV": 49, "2 eV": 18, "3 eV": 11, "5 eV": 5.4}, "plasmonic_quality_−ε1/ε2_at_633_nm": 0.97, "colour_CIELAB": {"L*": 87, "a*": 1, "b*": 6, "C*": 6}, "sunlight_absorbed_by_an_opaque_piece_percent": 28, "daylight_through_a_10_nm_film_percent": 23, "absorption_of_a_small_sphere_in_water_um2_per_um3": {"400 to 700 nm": 15, "700 to 1350 nm": 2.4}, "mean_interband_ε2_from_800_to_2500_nm": 57}, "ground_state": {"method": "r²SCAN", "program": "dft", "energy_above_hull_meV_per_atom": 52, "magnetic_order": "none"}, "notes_on_the_results": {"notes": ["The mean ε₁ first rises through zero at 1.12 eV, but with an ε₂ of 55 that is too damped to count as a plasmon. The lowest zero that is sharp, or has little loss, is the plasmon at 9.65 eV.", "Up to 8 eV, the mean ε₂ of the transitions between bands has a local peak of 69 at 1.3 eV. It is already over 1 at 0.3 eV, the lowest energy that is looked at, so no onset is given. A clear window, in which it stays under 1 just above the plasmon, is looked for only where the plasmon lies under 5 eV.", "The absorption of a small sphere of it in water has no strong, clear peak between 0.5 and 5 eV, but rises to 86 μm² per μm³ by 5 eV. The sphere's plasmon needs ε₁ near −3.5 and a small ε₂."]}, "run_times": {"this_property": ["r²SCAN single point with independent-particle optics (6 atoms, 9×9×9 k-mesh, 102 bands, k·p interpolation between the k-points): 42 s on 4 vCPUs (AMD EPYC)."]}}